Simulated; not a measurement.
{"formula": "Pd12ZnBi3", "space_group": "P4/mmm", "property": "relaxed structure and formation energy", "method": {"name": "r²SCAN", "program": "dft", "known_error": "On alloys and other crystals with few anions or none in our tests, it missed measured formation enthalpies by 0.05 eV per atom and volumes by 1.5% on average. Its competing phases and elements may have used any of our builds. Put on one zero, their energies agreed within 0.13 meV per atom in nine of ten, but about one magnetic run in fifty ended in another state."}, "notes": ["A learned potential took the relaxation's first steps, and DFT finished it. No distortion of lower symmetry was looked for, except any that an order of spins or orbitals brings, so the crystal may be unstable against one.", "The hull is built from a list of measured and predicted phases of these elements, in the same method. Most of those were relaxed by a learned potential and then loosely by DFT, which in a few left the potential's cell as it was.", "In our tests the cohesive energies of 22 transition metals missed by 0.4 eV per atom on average, and a compound carries its elements' errors in proportion.", "Without spin–orbit coupling, which lowers free atoms of Tl, Pb, Bi and Po, the cohesive energy is too high.", "The states at the Fermi level are averaged over about 0.1 eV.", "A label such as Pd1 counts that element's sites, in the structure's order.", "The formation energy is relative to fcc Pd (ferromagnetic in r²SCAN, unlike the real metal; the moments lower that metal by about 10 meV per Pd atom), hcp Zn and rhombohedral Bi.", "Our list of phases has no other structure of this formula, so none was compared."], "structure": {"cell": {"a": 4.065, "c": 16.018}, "sites": [["Pd", "1a", 0, 0, 0], ["Pd", "1b", 0, 0, 0.5], ["Pd", "2g", 0, 0, 0.2476], ["Pd", "4i", 0, 0.5, 0.1139], ["Pd", "4i", 0, 0.5, 0.3719], ["Zn", "1c", 0.5, 0.5, 0], ["Bi", "1d", 0.5, 0.5, 0.5], ["Bi", "2h", 0.5, 0.5, 0.2353]], "relaxed_in": "r²SCAN", "before_relaxation": {"source": "a calculated one from the Alexandria database", "space_group": "P4/mmm", "cell": {"a": 4.097, "c": 16.193}, "sites": [["Pd", "1a", 0, 0, 0], ["Pd", "1b", 0, 0, 0.5], ["Pd", "2g", 0, 0, 0.2475], ["Pd", "4i", 0, 0.5, 0.1145], ["Pd", "4i", 0, 0.5, 0.3718], ["Zn", "1c", 0.5, 0.5, 0], ["Bi", "1d", 0.5, 0.5, 0.5], ["Bi", "2h", 0.5, 0.5, 0.2359]]}}, "values": {"formation_energy_eV_per_atom": -0.273, "energy_above_hull_meV_per_atom": 3, "cohesive_energy_eV_per_atom": 3.87, "band_gap_eV": 0.0, "states_at_fermi_level_per_eV_per_atom": 0.25, "unenhanced_sommerfeld_coefficient_mJ_per_K2_per_mol_of_atoms": 0.58, "density_g_per_cm3": 12.35, "volume_Å3_per_atom": 16.55, "magnetic_order": "none", "formation_energy_with_spin_orbit_eV_per_atom": -0.23, "band_gap_with_spin_orbit_eV": 0.0, "states_at_fermi_level_with_spin_orbit_per_eV_per_atom": 0.29, "dimensions_of_bonding": 3, "is_polar": false, "nearest_neighbours_Å": {"Pd–Pd": 2.73, "Pd–Zn": 2.73, "Pd–Bi": 2.81}, "neighbours": {"Pd1": "8 Pd at 2.73 Å and 4 Zn at 2.87 Å [cuboctahedron]", "Pd2 and Pd3": "4 Bi at 2.87 to 2.88 Å and 8 Pd at 2.85 to 2.95 Å [cuboctahedron]", "Pd4": "8 Pd (2 at 2.73, 4 at 2.87 and 2 at 2.95 Å), 2 Zn at 2.73 Å and 2 Bi at 2.81 Å [cuboctahedron]", "Pd5": "8 Pd (2 at 2.85, 4 at 2.87 and 2 at 2.89 Å) and 4 Bi (2 at 2.89 and 2 at 2.99 Å) [cuboctahedron]", "Zn": "12 Pd (8 at 2.73 and 4 at 2.87 Å) [cuboctahedron]", "Bi1 and Bi2": "12 Pd at 2.81 to 2.99 Å [cuboctahedron]"}, "shortest_distances_of_other_pairs_Å": {"Zn–Bi": 3.77}, "lowest_mixture_of_other_formulas": [{"formula": "Pd3Bi", "space_group": "Pmma", "share_of_atoms": 0.625, "formation_energy_eV_per_atom": -0.239, "structure_is_from": "the Materials Project"}, {"formula": "Pd5Bi", "space_group": "C2/m", "share_of_atoms": 0.188, "formation_energy_eV_per_atom": -0.195, "structure_is_from": "Alexandria"}, {"formula": "Pd2Zn", "space_group": "Pnma", "share_of_atoms": 0.188, "formation_energy_eV_per_atom": -0.48, "structure_is_from": "the Materials Project"}], "energy_above_that_mixture_meV_per_atom": 3}, "notes_on_the_results": {"notes": ["The values with spin–orbit coupling rest on a further run, with no atom moved. All the others leave it out. In our tests on four compounds of Pb, formation energies lay 0.12 eV per atom below measured enthalpies on average without the coupling, and 0.03 below with it. The coupling's change in the states at the Fermi level is only rough, above all near a band's edge, since its tetrahedra aren't corrected for the bands' curvature.", "The relaxed crystal is itself among the listed phases, one from Alexandria.", "No lower state came from starting with parallel spins."]}, "run_times": {"relaxation_and_ground_state": ["The learned potential PET-MAD, first guess at the structure, which DFT may not use (16 atoms): 17 s on 4 vCPUs (AMD EPYC).", "r²SCAN single point, 4 runs (16 atoms): from 15 s (144 k-points, light settings) to 26 s (144 k-points, spin-polarised, light settings) on 4 vCPUs (AMD EPYC), summing to 83 s.", "r²SCAN single point (16 atoms, 768 k-points): 23 s on 16 vCPUs (Intel Xeon).", "r²SCAN relaxation (16 atoms, 243 k-points, 5 steps): 13 s on 16 vCPUs (AMD EPYC).", "r²SCAN single point with band energies (16 atoms, 196 k-points, bands at 103 k-points): 14 s on 16 vCPUs (AMD EPYC).", "r²SCAN single point with density of states (16 atoms, 98 k-points, 784-point k-mesh for the density of states): 19 s on 16 vCPUs (AMD EPYC).", "r²SCAN+SOC single point with density of states (16 atoms, 98 k-points, 784-point k-mesh for the density of states): 48 s on 16 vCPUs (AMD EPYC).", "Together these used 38 vCPU-minutes."]}}